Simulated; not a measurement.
{"film": "organosilicate glass (SiCOH) with one methyl group to each Si", "guest": "Ti", "charge": "+1", "method": "Plane-wave PAW DFT in our DFT code, at Γ, in fixed periodic cells with one added atom of the guest. Many starts were proposed by a learned potential, and r²SCAN found every structure here, with a cutoff of 330 eV, coarse grids and a held total spin. Energies are single points at those structures, with a free spin and the program's search for lower electronic states, in r²SCAN, r²SCAN+rVV10 and PBEsol at 570 eV, and in HSE06 and DD-PBE0 at 510 eV. (The cutoffs are smooth, and the program's warnings quote their upper ends, 10% higher.) Another method may prefer another site, spin or path than r²SCAN's. DD-PBE0 is PBE0 with 1/ε∞ of exact exchange, here 0.47. A full shell with a wide gap was tested for a magnetic state only in r²SCAN. There is no spin–orbit coupling, and no thermal or zero-point term. A cell's highest filled and lowest empty Kohn–Sham levels are given where they lie at the guest, shifted for its images, which can put them outside the gap.", "cells": "The film is modelled by 5 periodic cells, with no surface, which were chosen from 12 for a low energy and a wide gap. Each was built from chosen groups, with no dangling bond, by Wooten, Winer and Weaire's bond switching on our own rough springs, at a chosen 1.3 g/cm³, so its chemistry is assumed, and a deposited film has more defects. The learned potential PET-MAD-S 1.6 then relaxed each, with or without a brief anneal, and kept whichever of 70 or more local disturbances lowered it, and r²SCAN+rVV10 relaxed it to zero stress. This record uses 3 of them.", "check_against_measurements": "This film and charge haven't been checked. In the method's main check, which it missed, singly charged ions' barriers in SiO₂ and As₂Se₃ were about a quarter too low. Six looser comparisons were from 56% too low to 31% too high, and four disputed or doubtful measurements were missed by factors of 2 to 9.", "known_errors": "Cells' barriers scatter by a median 21% of their mean. A missed chain leaves a barrier too high, and a missed site too low. Searched twice as hard from another seed, 11 barriers under 2.8 eV moved by a mean of 7% (37% at worst). Higher ones are usually too high: 11 moved by a mean of 12% (39% at worst), mostly downwards. The RPA, at r²SCAN's structures, differed from 113 full shells' barriers by a mean of 4%, and VASP's r²SCAN from 14 barriers by 1%. In cells four times as large, 9 barriers at charge +1 moved by a mean of 1.4%, and 3 other saddles weren't found again. Real films have rarer and deeper traps, and other defects, than a few small cells do.", "film_alone": {"atoms_in_a_cell": {"Si": 22, "C": 22, "O": 33, "H": 66}, "density_g_per_cm3": 1.5, "r²SCAN_permittivity_at_Γ_as_a_median_of_three_cells": {"static": 3.07, "optical": 2.14}, "gap_at_Γ_eV": {"r²SCAN": 6.06, "r²SCAN+rVV10": 5.91, "PBEsol": 5.47, "HSE06": 6.88, "DD-PBE0": 9.55}}, "definitions": "A cell's barrier is the highest top on the lowest chain of hops found that takes the guest from its lowest site to a site at least 10 Å away, and counts from the lowest site. The search, in r²SCAN, pulled the guest from the low sites in many directions, ran elastic bands between some of them, converged the saddles that mattered, and relaxed to both sides of each. The other methods were run only at the first site and r²SCAN's one or two highest tops, so they can miss their own highest. It's that atom's own barrier, with no field and no other defect. The charge is the whole cell's, and the barrier has no correction for its images. The film's strain energy is that of its atoms as they stand, with the guest taken away, over the untouched film. Its lasting change compares the last site with the first, each emptied and relaxed. Two of the film's atoms count as bonded up to 0.33 Å over their covalent radii's sum, unless both are Si, Ge, B or P and they share two or more N, O or C neighbours. A bond is listed as broken or made only if their distance also changes by over 0.5 Å, and a metal's contacts with metals, Si or Ge aren't listed.", "this_charge's_mean_energy_over_the_stablest_at_mid-gap_eV": {"r²SCAN": 0.0, "HSE06": 0.0}, "mean_barrier_eV": {"r²SCAN": 1.95, "r²SCAN+rVV10": 1.97, "PBEsol": 1.8, "HSE06": 1.88, "DD-PBE0": 2.02}, "methods_spread_percent_of_r²SCAN's": 11, "methods_agree_on_the_cells'_order": true, "rates": {"about": "log₁₀ of the rate a second of such a move, from each method's mean barrier, with an assumed prefactor of 10¹³ a second, no field, and the film and the charge unchanged. An error of 0.2 eV is 1.5 powers of ten at 400 °C.", "100 °C": {"r²SCAN": -13.3, "r²SCAN+rVV10": -13.6, "PBEsol": -11.3, "HSE06": -12.4, "DD-PBE0": -14.3, "r²SCAN's_slowest_and_fastest_cells": [-20.5, -7.4]}, "400 °C": {"r²SCAN": -1.6, "r²SCAN+rVV10": -1.7, "PBEsol": -0.5, "HSE06": -1.1, "DD-PBE0": -2.1, "r²SCAN's_slowest_and_fastest_cells": [-5.6, 1.7]}}, "by_cell": {"cell 1": {"search": "242 pulls (5 of them drawing together atoms of the film that had lost a bond) and 12 bands met 202 sites and 21 converged saddles, in 15,802 force calls, of which the last 4,363 gained little or nothing.", "barrier_eV": {"r²SCAN": 1.86, "r²SCAN+rVV10": 1.89, "PBEsol": 1.7, "HSE06": 1.73, "DD-PBE0": 2.0}, "r²SCAN": {"lowest_site": {"film's_bonds_changed": {"broken": {"C–H": 1}}, "neighbours_Å": "H 1.72, C 2.11, O 2.14, O 2.15, O 2.31, O 2.34", "guest's_Bader_charge_e": 1.79, "cell's_moment_μB": 1.0, "guest's_Hirshfeld_moment_μB": 0.91, "highest_filled_level": {"over_the_film's_valence_edge_eV": 1.82, "share_on_the_guest": 0.81}, "lowest_empty_level": {"over_the_film's_valence_edge_eV": 3.29, "share_on_the_guest": 0.78}, "film's_strain_energy_eV": 5.83, "atoms_within_3.6_Å_of_the_guest_xyz": "H -0.97 0.77 1.19; C 0.58 -1.15 1.67; O 1.68 1.31 -0.21; O -1.47 -1.02 -1.20; O -1.28 1.43 -1.29; O 1.72 -0.92 -1.30; H -0.38 -1.42 2.11; H 1.05 -2.07 1.29; Si 2.79 0.30 -0.97; Si -2.33 0.27 -1.83; Si 1.49 2.96 0.18; Si -1.37 -2.69 -1.45; Si -1.35 3.05 -0.86; Si 1.65 -0.52 3.01; O 0.16 -2.93 -1.91; O 0.21 3.45 -0.67; Si 1.72 -2.51 -1.83"}, "highest_top": {"distance_from_the_lowest_site_Å": 10.4, "film's_bonds_changed_since_then": {"broken": {"Si–O": 1}, "made": {"C–H": 1}}, "neighbours_Å": "O 1.77, O 2.08, O 2.32, Si 2.57", "guest's_Bader_charge_e": 1.64, "cell's_moment_μB": 1.0, "guest's_Hirshfeld_moment_μB": 0.94, "highest_filled_level": {"over_the_film's_valence_edge_eV": 0.84, "share_on_the_guest": 0.87}, "lowest_empty_level": {"over_the_film's_valence_edge_eV": 2.49, "share_on_the_guest": 0.76}, "film's_strain_energy_eV": 6.97, "atoms_within_3.6_Å_of_the_guest_xyz": "O -0.49 1.37 1.02; O 0.22 -1.68 -1.21; O 0.82 -1.84 1.16; Si 2.55 0.23 -0.13; Si 1.47 -2.35 -0.28; H -2.12 -0.02 -1.86; H -1.84 -0.94 2.06; O 2.75 -1.43 -0.54; O 2.78 0.41 1.49; C -2.35 -1.09 -1.98; H -2.02 -2.36 1.00; Si -0.82 -2.02 -2.49; Si -0.23 2.43 2.27; H -2.82 -1.44 -1.07; C -1.80 -2.04 2.03; Si -0.07 -2.52 2.44"}, "hops": [{"top_eV": 1.55, "neighbours_at_the_top_Å": "H 2.03, H 2.26, O 2.32, O 2.34, H 2.41, O 2.81", "next_site_eV": 1.13, "neighbours_there_Å": "H 2.03, H 2.09, O 2.26, O 2.35, O 2.40, O 2.64", "guest_moves_Å": 3.7, "film's_largest_move_Å": 2.1, "lesser_sites_passed": 3}, {"top_eV": 1.46, "neighbours_at_the_top_Å": "H 1.98, H 2.26, O 2.37, H 2.39, O 2.41, O 2.41", "next_site_eV": 0.63, "neighbours_there_Å": "O 2.21, O 2.28, O 2.28, O 2.32, O 2.47", "guest_moves_Å": 2.3, "film's_largest_move_Å": 1.6, "lesser_sites_passed": 4}, {"top_eV": 1.7, "neighbours_at_the_top_Å": "O 2.18, O 2.22, O 2.25, O 2.31, O 2.62, O 2.66", "next_site_eV": 1.03, "neighbours_there_Å": "O 1.83, O 2.12, O 2.13, O 2.19, Si 2.44", "guest_moves_Å": 2.4, "film's_largest_move_Å": 1.9, "lesser_sites_passed": 3}, {"top_eV": 1.4, "neighbours_at_the_top_Å": "O 1.79, O 2.09, O 2.12, O 2.33, Si 2.42", "next_site_eV": 0.97, "neighbours_there_Å": "O 1.80, O 2.14, O 2.20, O 2.28, O 2.32, Si 2.42", "guest_moves_Å": 0.3, "film's_largest_move_Å": 1.5, "lesser_sites_passed": 1}, {"top_eV": 1.58, "neighbours_at_the_top_Å": "O 1.86, O 2.14, O 2.19, O 2.38, Si 2.46, O 2.68", "next_site_eV": 0.88, "neighbours_there_Å": "O 1.85, O 2.18, O 2.21, O 2.21, O 2.34, Si 2.46", "guest_moves_Å": 2.3, "film's_largest_move_Å": 2.9, "lesser_sites_passed": 1}, {"top_eV": 1.86, "top_is": "the highest point of a pull or a band, as no saddle converged", "neighbours_at_the_top_Å": "O 1.77, O 2.08, O 2.32, Si 2.57", "next_site_eV": 1.33, "neighbours_there_Å": "O 1.79, O 2.14, O 2.18, Si 2.59", "guest_moves_Å": 2.1, "film's_largest_move_Å": 1.7, "lesser_sites_passed": 1}], "film's_bonds_changed_at_the_end": {"broken": {"Si–O": 1}, "made": {"C–H": 1}}, "lasting_change_in_the_film_eV": 0.0}}, "cell 2": {"search": "409 pulls (13 of them drawing together atoms of the film that had lost a bond) and 21 bands met 310 sites and 31 converged saddles, in 23,772 force calls, of which the last 4,264 gained little or nothing.", "barrier_eV": {"r²SCAN": 1.51, "r²SCAN+rVV10": 1.53, "PBEsol": 1.51, "HSE06": 1.44, "DD-PBE0": 1.43}, "r²SCAN": {"lowest_site": {"film's_bonds_changed": {"broken": {"C–H": 1}}, "neighbours_Å": "H 1.71, C 2.07, O 2.14, O 2.16, O 2.24", "guest's_Bader_charge_e": 1.76, "cell's_moment_μB": 1.0, "guest's_Hirshfeld_moment_μB": 0.93, "highest_filled_level": {"over_the_film's_valence_edge_eV": 1.55, "share_on_the_guest": 0.82}, "lowest_empty_level": {"over_the_film's_valence_edge_eV": 3.31, "share_on_the_guest": 0.76}, "film's_strain_energy_eV": 5.89, "atoms_within_3.6_Å_of_the_guest_xyz": "H 0.22 -1.69 -0.12; C -1.24 -0.01 1.66; O 2.13 0.21 0.08; O -0.97 0.12 -1.93; O 0.72 1.75 -1.19; H -0.62 -0.56 2.39; H -2.10 -0.64 1.41; Si 2.34 1.58 -0.85; Si -0.42 1.64 -2.42; Si -1.66 1.64 2.29; Si -2.00 -1.17 -2.32; H 1.69 -0.94 -2.74; H 1.65 -1.94 2.22; Si 3.16 -1.11 0.44; O -0.24 2.44 2.36; H -2.90 -1.87 -0.13"}, "highest_top": {"distance_from_the_lowest_site_Å": 8.1, "film's_bonds_changed_since_then": {"made": {"C–H": 1}}, "neighbours_Å": "H 1.92, H 2.04, O 2.18, H 2.25, O 2.30", "guest's_Bader_charge_e": 1.1, "cell's_moment_μB": 3.0, "guest's_Hirshfeld_moment_μB": 2.3, "highest_filled_level": {"over_the_film's_valence_edge_eV": 2.74, "share_on_the_guest": 0.7}, "lowest_empty_level": {"over_the_film's_valence_edge_eV": 4.28, "share_on_the_guest": 0.64}, "film's_strain_energy_eV": 1.07, "atoms_within_3.6_Å_of_the_guest_xyz": "H 0.63 -1.66 0.73; H -1.00 -1.57 -0.85; O -1.29 1.45 -0.98; H 2.02 0.49 -0.86; O 0.67 1.37 1.72; C 0.54 -1.49 1.86; C -1.86 -1.14 -1.46; Si -2.63 0.47 -0.95; C 2.54 1.28 -0.28; H -0.44 -1.89 2.14; Si 0.92 0.10 2.76; Si 1.49 2.42 0.73; H -1.48 -1.08 -2.48; O -3.11 0.40 0.60; O 0.40 3.21 -0.18; H 1.29 -2.21 2.19; H 3.26 0.78 0.37; Si -1.07 3.10 -0.87; H -2.57 -1.98 -1.41; H 1.59 -3.12 -0.68; O 1.69 -0.93 -3.03; H 2.95 -2.00 -0.47"}, "hops": [{"top_eV": 1.35, "top_is": "the highest point of a pull or a band, as no saddle converged", "neighbours_at_the_top_Å": "H 2.00, H 2.06, O 2.19, O 2.23, H 2.47", "next_site_eV": 0.97, "neighbours_there_Å": "H 2.07, H 2.07, O 2.16, H 2.21, O 2.28", "guest_moves_Å": 3.3, "film's_largest_move_Å": 2.0, "lesser_sites_passed": 3}, {"top_eV": 1.34, "neighbours_at_the_top_Å": "H 2.08, H 2.08, O 2.43, O 2.44", "next_site_eV": 1.03, "neighbours_there_Å": "H 2.03, H 2.15, O 2.18, O 2.20, H 2.21, H 2.43", "guest_moves_Å": 3.0, "film's_largest_move_Å": 2.1, "lesser_sites_passed": 4}, {"top_eV": 1.25, "neighbours_at_the_top_Å": "H 2.04, H 2.26, O 2.27, H 2.38, H 2.38, O 2.54", "next_site_eV": 0.67, "neighbours_there_Å": "H 2.03, H 2.18, O 2.26, O 2.30, H 2.37, O 2.50", "guest_moves_Å": 1.6, "film's_largest_move_Å": 1.9}, {"top_eV": 1.06, "top_is": "the highest point of a pull or a band, as no saddle converged", "neighbours_at_the_top_Å": "O 2.21, O 2.25, H 2.27, O 2.65", "next_site_eV": 0.69, "neighbours_there_Å": "H 2.19, O 2.22, O 2.25, O 2.33, O 2.36", "guest_moves_Å": 1.3, "film's_largest_move_Å": 1.3, "lesser_sites_passed": 2}, {"top_eV": 1.06, "neighbours_at_the_top_Å": "H 2.16, O 2.27, O 2.28, H 2.36, H 2.40, O 2.46, O 2.65", "next_site_eV": 0.8, "neighbours_there_Å": "H 2.02, H 2.14, O 2.29, O 2.35, O 2.41, O 2.41, H 2.46, Si 2.61", "guest_moves_Å": 3.3, "film's_largest_move_Å": 1.8, "lesser_sites_passed": 4}, {"top_eV": 1.51, "neighbours_at_the_top_Å": "H 1.92, H 2.04, O 2.18, H 2.25, O 2.30", "next_site_eV": 0.72, "neighbours_there_Å": "H 1.99, O 2.19, O 2.21, O 2.22", "guest_moves_Å": 4.5, "film's_largest_move_Å": 2.1, "lesser_sites_passed": 3}], "film's_bonds_changed_at_the_end": {"made": {"C–H": 1}}, "lasting_change_in_the_film_eV": -0.04}}, "cell 3": {"search": "261 pulls (4 of them drawing together atoms of the film that had lost a bond) and 9 bands met 225 sites and 11 converged saddles, in 16,132 force calls, of which the last 4,026 gained little or nothing.", "barrier_eV": {"r²SCAN": 2.48, "r²SCAN+rVV10": 2.47, "PBEsol": 2.2, "HSE06": 2.46, "DD-PBE0": 2.62}, "r²SCAN": {"lowest_site": {"film's_bonds_changed": {"broken": {"C–H": 1}}, "neighbours_Å": "H 1.73, O 2.10, C 2.11, O 2.13, O 2.15", "guest's_Bader_charge_e": 1.79, "cell's_moment_μB": 1.0, "guest's_Hirshfeld_moment_μB": 0.94, "highest_filled_level": {"over_the_film's_valence_edge_eV": 2.1, "share_on_the_guest": 0.83}, "lowest_empty_level": {"over_the_film's_valence_edge_eV": 3.46, "share_on_the_guest": 0.79}, "film's_strain_energy_eV": 5.9, "atoms_within_3.6_Å_of_the_guest_xyz": "H -0.45 -1.46 0.82; O 1.83 0.80 0.64; C -1.25 1.22 -1.19; O 0.87 -1.32 -1.43; O -0.26 1.08 1.85; H -0.65 1.63 -2.01; H -1.67 2.04 -0.62; O -1.70 -1.43 -1.82; Si 1.32 1.54 2.06; Si -2.48 0.03 -1.82; O -2.65 0.20 1.58; Si -0.34 -2.16 -2.28; Si 2.47 -1.80 -1.26; Si -1.71 0.90 2.69; H 2.07 -2.42 1.06; Si 3.24 0.96 -0.27; O 3.32 -0.42 -1.10"}, "highest_top": {"distance_from_the_lowest_site_Å": 0.6, "film's_bonds_changed_since_then": {"made": {"C–H": 1}}, "neighbours_Å": "H 1.70, H 2.16, O 2.18, O 2.18, O 2.20", "guest's_Bader_charge_e": 1.26, "cell's_moment_μB": 1.0, "guest's_Hirshfeld_moment_μB": 0.86, "highest_filled_level": {"over_the_film's_valence_edge_eV": 3.0, "share_on_the_guest": 0.75}, "lowest_empty_level": {"over_the_film's_valence_edge_eV": 4.2, "share_on_the_guest": 0.61}, "film's_strain_energy_eV": 2.5, "atoms_within_3.6_Å_of_the_guest_xyz": "H -1.64 -0.44 0.00; C -1.82 0.56 -0.93; H -1.04 0.94 -1.65; O 0.57 -1.69 -1.24; O -0.37 0.57 2.07; O 1.89 0.36 1.07; H -2.31 1.43 -0.47; Si 1.19 1.03 2.42; Si 3.12 0.58 -0.03; Si 2.19 -2.13 -1.04; O 3.02 -0.74 -0.98; H 2.11 1.99 -1.77; Si -0.55 -2.62 -2.11; O -2.01 -1.98 -1.96; O -2.80 -0.50 1.93; Si -1.83 0.34 2.91; Si -2.95 -0.69 -1.66; H 1.92 -2.58 1.35; H 0.56 0.51 -3.48"}, "hops": [{"top_eV": 2.48, "neighbours_at_the_top_Å": "H 1.70, H 2.16, O 2.18, O 2.18, O 2.20", "next_site_eV": 0.63, "neighbours_there_Å": "O 2.14, O 2.19, O 2.20, O 2.22", "guest_moves_Å": 0.3, "film's_largest_move_Å": 4.0}, {"top_eV": 1.91, "neighbours_at_the_top_Å": "H 2.11, O 2.32, H 2.34, O 2.35", "next_site_eV": 1.72, "neighbours_there_Å": "H 2.00, H 2.07, O 2.21, O 2.22", "guest_moves_Å": 3.8, "film's_largest_move_Å": 2.5, "lesser_sites_passed": 1}, {"top_eV": 1.99, "neighbours_at_the_top_Å": "H 2.03, H 2.08, O 2.26, O 2.40", "next_site_eV": 1.12, "neighbours_there_Å": "H 2.06, H 2.13, H 2.20, O 2.28, O 2.31, O 2.40", "guest_moves_Å": 2.2, "film's_largest_move_Å": 2.5, "lesser_sites_passed": 2}, {"top_eV": 1.73, "top_is": "the highest point of a pull or a band, as no saddle converged", "neighbours_at_the_top_Å": "H 2.04, H 2.10, H 2.21, H 2.24, H 2.30, O 2.32, O 2.62", "next_site_eV": 1.37, "neighbours_there_Å": "H 2.01, H 2.07, H 2.18, O 2.27, H 2.31, O 2.33", "guest_moves_Å": 1.6, "film's_largest_move_Å": 2.6}, {"top_eV": 1.92, "neighbours_at_the_top_Å": "H 2.10, H 2.14, O 2.21, H 2.23, H 2.30, H 2.35", "next_site_eV": 1.48, "neighbours_there_Å": "H 2.07, H 2.11, H 2.21, O 2.28, H 2.29, H 2.36, H 2.39, O 2.42", "guest_moves_Å": 3.0, "film's_largest_move_Å": 1.5, "lesser_sites_passed": 3}, {"top_eV": 1.87, "neighbours_at_the_top_Å": "H 2.03, H 2.08, O 2.28, H 2.35, H 2.50", "next_site_eV": 1.58, "neighbours_there_Å": "H 2.01, H 2.08, H 2.12, O 2.23, O 2.28", "guest_moves_Å": 2.3, "film's_largest_move_Å": 2.3}], "film's_bonds_changed_at_the_end": {"made": {"C–H": 1}}, "lasting_change_in_the_film_eV": 0.0}}}, "doubts": ["Some of these results are doubtful; see the notes after them."], "notes_on_the_results": {"doubts": ["The highest top in cell 1 is the highest point of a pull or a band, as no saddle converged, so it's rough.", "At the highest top in cell 2, the state in r²SCAN, r²SCAN+rVV10, PBEsol, HSE06 and DD-PBE0 has a moment of about 3 μB, but the structure was found with 1.", "In cell 2 the single points put the barrier far from the search's own, so an electronic state probably differs.", "In the single step over the highest top in cell 3, one of the film's atoms moves 4.0 Å, and the guest only 0.3 Å. That may be what frees the guest, or a lower chain may avoid it."]}, "run_times": ["further relaxations at one charge, in r²SCAN at the searches' cutoff, in our DFT code, 3 runs (144 atoms): 199 to 231 s each on one H100.", "a stretch of the search for hops, in r²SCAN at the searches' cutoff, in our DFT code, 7 runs (144 atoms): 781 to 4,256 s each on one H100.", "searches for saddles and their ends with a learned potential, and not DFT, 6 runs (144 atoms): 420 to 701 s each on one shared H100.", "single points in r²SCAN, with the search for lower states, in our DFT code, 11 runs (143 to 144 atoms): 45 to 631 s each on 8 vCPUs (AMD EPYC 9755).", "single points in r²SCAN, then r²SCAN+rVV10, then PBEsol, with the search for lower states, in our DFT code, 8 runs (144 atoms): 178 to 364 s each on 8 vCPUs (AMD EPYC 9755).", "single points in HSE06, then DD-PBE0, with the search for lower states, in our DFT code, 8 runs (144 atoms): 29 to 47 s each on one H100.", "relaxations of the film with the guest taken out, in r²SCAN at the searches' cutoff, in our DFT code, 3 runs (143 atoms): 267 to 656 s each on 4 vCPUs (AMD EPYC 9755)."]}